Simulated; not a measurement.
{"material": "amorphous SiO₂/largely crystalline HfO₂ with an oxide layer of 75% Te and 25% Zr", "family": "dipole layers between amorphous silica and largely crystalline hafnia", "design": {"dopant": "Te", "codopant": "Zr", "share": 25}, "added_cations_1e14_per_cm2": {"Te": 5.44, "Zr": 1.81}, "method": "Learned potentials made this structure. NEP89 quenched the two films, and PET-MAD relaxed them, and then, with every mass set to 25 u, melted the middle of the stack at 5000 K, held it at 3200 K for 4.5 ps, cooled it to 1400 K in 9 ps and then to 100 K, and relaxed it. r²SCAN at 500 eV (PAW, Γ point, dipole correction) then relaxed it for up to 12 steps, towards 0.12 eV/Å. Atoms tagged 0 stayed where the potentials put them, and those tagged 2 moved as one body. The undoped stacks' and crystalline oxides' values were calculated beforehand in the DFT code, with the same PAW files. A threshold shift is the vacuum step of a blank, which is the same stack with a layer of HfO₂, less this stack's.", "check_against_measurements": "This method missed its check: for six elements, differences between mean shifts were 0.32 V off, where 0.25 was allowed and predicting no change gives 0.44. That supports a large change's direction, and not its size. The other quantities are unchecked. No measured shift was compared for Te. No measured shift was compared for Zr.", "limits": "There is no silicon channel, gate metal or fixed charge, and the layer was put at the interface by hand. The potentials have no explicit long-range electrostatics. PET-MAD's energies favour large dipoles more than r²SCAN's do, so it probably exaggerates differences between layers. The slab's free faces can set its gap. The melt's height is fixed by an assumed volume for each oxide, which the added thickness mostly repeats.", "note": "This is one small glass. Its step scatters from glass to glass by 0.6 to 1.2 V, depending on the layer, so only the mean of many is a prediction. A state's shares are as the DFT code divides it among the atoms, and another division would give other shares.", "zero_of_the_shifts": "The blank only adds HfO₂ to HfO₂, which should shift nothing, yet its vacuum step lies 0.26 ± 0.05 V from that of the stack with no layer, for an unknown cause. So the zero of these shifts is unsure by about that much, and those from the blank were mostly more negative than the measured ones.", "threshold_shift_of_all_cells_V": {"mean": -0.697, "standard_error": 0.067, "cells": 126, "mean_from_the_stack_with_no_layer": -0.439}, "r2SCAN": {"vacuum_step_hafnia_less_silica_eV": -1.283, "slab_gap_eV": 3.472, "highest_filled_state_shares": {"O": 0.95, "Si": 0.0, "Hf": 0.04, "Te": 0.01, "Zr": 0.0}, "lowest_empty_state_shares": {"O": 0.44, "Si": 0.01, "Hf": 0.02, "Te": 0.49, "Zr": 0.03}, "threshold_shift_V": -0.242, "largest_force_left_eV_per_angstrom": 0.111, "dopants": {"Te": {"effective_coordination_number": 3.16, "oxygen_bond_angstrom": 1.904, "share_of_its_oxygens_on_Si": 0.26, "share_of_its_oxygens_on_Hf": 0.58}, "Zr": {"effective_coordination_number": 5.0, "oxygen_bond_angstrom": 2.066, "share_of_its_oxygens_on_Si": 0.2, "share_of_its_oxygens_on_Hf": 0.4}}, "Si_O_Si_bridges": 43, "oxygens_on_one_Si": 10, "O_O_bonds": 0}, "structure_from_the_learned_potentials": {"cell_angstrom": [10.5, 10.5, 30.0], "elements": "O Si Si O O O Si O O O O Si O Si Si O Si Si O O O Si Si O O O O O O O O O Si O O O Si Si O O O Si O O O O Si O Si O Si O O O O Si O O Si Si O O Si Si O O Si O Si O O O Hf O O Hf O O Hf O O O Hf Hf Hf O O Hf O O Hf O O Hf O O O Hf O O O O O O Hf Hf O O O O O O O O O O O Hf Hf O O O O O O Hf Hf O O Hf O O Hf Hf Hf O O O O Hf O Hf Hf Hf O O O O Te O O O Zr O O O O Te O O Te Zr Te O O O Te Te", "tags": "110111100111101011111011101101111001010000000011000001100111110010010000122122112221122122111222111111122111211212221221112122122211222221111221111111111111111111111111", "positions_angstrom": [[1.774, 2.592, 9.59], [1.685, 8.139, 9.547], [0.545, 3.571, 8.957], [10.006, 2.668, 12.445], [10.394, 4.25, 10.324], [7.848, 0.982, 12.358], [4.197, 4.228, 12.718], [4.433, 6.752, 5.37], [5.133, 9.379, 5.866], [8.354, 9.231, 10.283], [4.827, 5.473, 9.581], [9.881, 4.18, 11.886], [10.132, 0.26, 13.337], [8.955, 9.348, 7.007], [6.399, 0.21, 12.367], [5.259, 4.156, 5.426], [1.06, 0.105, 14.129], [9.221, 7.912, 10.68], [1.976, 9.756, 13.117], [4.527, 2.026, 9.659], [8.378, 4.653, 12.173], [8.358, 6.497, 8.26], [2.958, 9.858, 11.8], [5.817, 3.939, 12.506], [3.98, 5.808, 12.946], [4.256, 7.725, 7.808], [8.735, 6.623, 9.822], [0.242, 5.09, 12.975], [6.817, 6.023, 8.184], [3.336, 3.574, 11.493], [9.071, 7.672, 12.272], [6.395, 6.384, 11.703], [5.749, 0.935, 9.467], [9.848, 2.943, 7.983], [9.446, 10.3, 8.221], [4.17, 8.885, 12.23], [4.066, 5.213, 5.804], [3.125, 2.281, 10.515], [5.896, 3.523, 7.837], [5.955, 1.586, 5.911], [10.474, 4.151, 5.694], [6.244, 3.152, 6.291], [1.408, 8.662, 8.044], [2.59, 8.597, 5.803], [10.284, 9.016, 6.081], [8.441, 7.936, 7.581], [6.87, 4.861, 11.646], [9.768, 0.861, 10.63], [6.064, 0.06, 6.525], [7.864, 3.404, 6.104], [1.165, 8.214, 6.511], [2.559, 4.74, 5.357], [1.379, 4.453, 7.86], [7.402, 1.149, 9.346], [2.99, 0.963, 11.473], [1.242, 4.994, 6.308], [0.971, 6.608, 6.34], [2.535, 6.74, 9.443], [9.436, 1.191, 12.191], [8.702, 0.186, 9.6], [5.734, 0.126, 10.883], [6.966, 4.184, 10.149], [9.262, 3.897, 6.768], [3.867, 6.323, 8.597], [2.444, 9.265, 10.383], [5.434, 0.229, 8.024], [4.122, 8.143, 6.21], [0.292, 7.972, 10.342], [6.134, 4.733, 8.898], [9.126, 5.378, 7.41], [7.634, 10.082, 6.368], [3.843, 5.244, 7.403], [5.245, 7.404, 13.021], [5.593, 7.607, 22.827], [5.592, 10.33, 22.633], [0.186, 2.141, 18.892], [9.092, 7.607, 22.825], [7.344, 5.121, 24.588], [0.792, 7.577, 19.64], [3.815, 1.895, 16.238], [9.095, 10.33, 22.634], [0.342, 2.68, 24.638], [9.093, 3.828, 24.215], [9.007, 5.011, 20.459], [7.367, 2.198, 19.314], [3.842, 5.121, 24.588], [9.091, 2.356, 22.825], [3.874, 7.105, 18.98], [3.842, 7.929, 24.64], [7.342, 2.679, 24.643], [9.188, 10.044, 20.56], [0.22, 1.066, 20.961], [3.563, 5.992, 17.104], [9.094, 9.077, 24.217], [0.343, 7.929, 24.64], [0.344, 10.372, 24.59], [7.17, 8.833, 17.449], [2.217, 4.173, 20.539], [2.104, 5.865, 19.407], [6.238, 3.654, 18.498], [7.349, 6.316, 20.966], [0.444, 9.091, 20.946], [2.571, 8.568, 19.83], [0.342, 5.122, 24.588], [2.093, 3.827, 24.214], [7.284, 7.619, 19.216], [4.199, 6.355, 20.919], [0.943, 2.413, 17.03], [7.342, 10.37, 24.59], [3.874, 0.556, 20.958], [8.461, 5.923, 18.65], [9.094, 5.081, 22.63], [4.101, 3.701, 20.545], [2.094, 10.33, 22.633], [5.593, 5.081, 22.632], [5.593, 2.356, 22.828], [7.266, 1.014, 21.01], [5.593, 3.828, 24.215], [7.342, 6.492, 23.114], [3.508, 8.534, 17.363], [7.466, 3.685, 20.726], [0.007, 6.341, 20.987], [2.093, 2.356, 22.825], [8.981, 0.891, 19.019], [3.843, 2.68, 24.641], [3.842, 1.241, 23.116], [5.667, 4.898, 20.442], [7.343, 7.929, 24.642], [2.092, 5.081, 22.632], [2.093, 9.077, 24.216], [2.047, 2.225, 19.683], [7.424, 9.0, 20.709], [0.342, 6.491, 23.114], [5.594, 9.078, 24.217], [0.341, 1.241, 23.115], [2.092, 7.608, 22.824], [3.843, 10.371, 24.591], [0.909, 10.493, 18.472], [1.66, 1.604, 14.396], [1.986, 0.001, 20.45], [5.305, 8.618, 19.384], [7.342, 1.242, 23.116], [3.842, 6.492, 23.114], [5.675, 10.169, 20.586], [5.773, 6.198, 18.789], [5.52, 1.03, 13.416], [3.907, 3.388, 14.095], [7.079, 7.025, 14.24], [0.068, 5.584, 14.857], [4.666, 7.764, 14.978], [6.53, 0.812, 16.086], [9.912, 7.326, 14.77], [7.582, 4.515, 17.222], [9.117, 4.801, 15.686], [0.117, 3.805, 20.12], [6.691, 9.159, 12.853], [6.002, 0.671, 18.78], [10.362, 9.447, 17.218], [8.801, 3.242, 18.211], [0.786, 7.835, 17.515], [5.712, 10.015, 17.177], [5.473, 2.29, 14.977], [3.088, 7.396, 15.935], [0.934, 9.84, 15.558], [9.356, 8.501, 19.091], [6.608, 3.711, 15.691], [2.271, 2.84, 15.716], [8.301, 8.349, 13.894]]}, "structure_after_r2SCAN": {"cell_angstrom": [10.5, 10.5, 30.0], "elements": "O Si Si O O O Si O O O O Si O Si Si O Si Si O O O Si Si O O O O O O O O O Si O O O Si Si O O O Si O O O O Si O Si O Si O O O O Si O O Si Si O O Si Si O O Si O Si O O O Hf O O Hf O O Hf O O O Hf Hf Hf O O Hf O O Hf O O Hf O O O Hf O O O O O O Hf Hf O O O O O O O O O O O Hf Hf O O O O O O Hf Hf O O Hf O O Hf Hf Hf O O O O Hf O Hf Hf Hf O O O O Te O O O Zr O O O O Te O O Te Zr Te O O O Te Te", "tags": "110111100111101011111011101101111001010000000011000001100111110010010000122122112221122122111222111111122111211212221221112122122211222221111221111111111111111111111111", "positions_angstrom": [[1.78, 2.582, 9.556], [1.717, 8.134, 9.522], [0.545, 3.571, 8.957], [9.964, 2.646, 12.479], [10.415, 4.226, 10.34], [7.8, 0.993, 12.322], [4.222, 4.204, 12.654], [4.433, 6.752, 5.37], [5.133, 9.379, 5.866], [8.386, 9.249, 10.284], [4.824, 5.461, 9.578], [9.899, 4.158, 11.899], [10.074, 0.174, 13.257], [8.955, 9.348, 7.007], [6.39, 0.158, 12.284], [5.259, 4.156, 5.426], [1.058, -0.065, 13.901], [9.273, 7.935, 10.662], [1.889, 9.608, 12.816], [4.56, 2.053, 9.647], [8.405, 4.673, 12.15], [8.358, 6.497, 8.26], [3.005, 9.84, 11.648], [5.828, 3.937, 12.394], [4.012, 5.788, 12.918], [4.256, 7.725, 7.808], [8.807, 6.645, 9.798], [0.274, 5.032, 12.999], [6.817, 6.023, 8.184], [3.33, 3.583, 11.438], [9.107, 7.666, 12.244], [6.436, 6.368, 11.545], [5.764, 0.952, 9.439], [9.848, 2.943, 7.983], [9.446, 10.3, 8.221], [4.212, 8.889, 12.127], [4.066, 5.213, 5.804], [3.134, 2.287, 10.469], [5.896, 3.523, 7.837], [5.955, 1.586, 5.911], [10.474, 4.151, 5.694], [6.244, 3.152, 6.291], [1.408, 8.662, 8.044], [2.59, 8.597, 5.803], [10.284, 9.016, 6.081], [8.441, 7.936, 7.581], [6.913, 4.843, 11.579], [9.753, 0.909, 10.605], [6.064, 0.06, 6.525], [7.864, 3.404, 6.104], [1.165, 8.214, 6.511], [2.559, 4.74, 5.357], [1.379, 4.453, 7.86], [7.412, 1.173, 9.319], [3.01, 0.954, 11.401], [1.242, 4.994, 6.308], [0.971, 6.608, 6.34], [2.522, 6.711, 9.432], [9.394, 1.181, 12.169], [8.703, 0.204, 9.586], [5.753, 0.067, 10.795], [7.023, 4.16, 10.093], [9.262, 3.897, 6.768], [3.867, 6.323, 8.597], [2.591, 9.274, 10.203], [5.434, 0.229, 8.024], [4.122, 8.143, 6.21], [0.354, 8.034, 10.378], [6.134, 4.733, 8.898], [9.126, 5.378, 7.41], [7.634, 10.082, 6.368], [3.843, 5.244, 7.403], [5.298, 7.386, 12.846], [5.598, 7.1, 22.36], [5.596, 9.823, 22.166], [0.179, 1.722, 18.549], [9.097, 7.1, 22.358], [7.349, 4.614, 24.121], [0.778, 7.078, 19.184], [3.716, 1.722, 16.083], [9.1, 9.823, 22.167], [0.346, 2.173, 24.171], [9.097, 3.321, 23.748], [9.015, 4.48, 19.988], [7.357, 1.728, 18.909], [3.846, 4.614, 24.122], [9.095, 1.849, 22.358], [3.893, 6.623, 18.504], [3.846, 7.422, 24.173], [7.347, 2.172, 24.177], [9.199, 9.585, 20.097], [0.242, 0.572, 20.498], [3.657, 5.676, 16.558], [9.098, 8.57, 23.75], [0.348, 7.422, 24.173], [0.348, 9.864, 24.124], [7.158, 8.464, 17.032], [2.262, 3.71, 20.081], [2.118, 5.371, 18.876], [6.141, 3.117, 18.116], [7.338, 5.822, 20.5], [0.437, 8.594, 20.485], [2.576, 8.025, 19.433], [0.346, 4.614, 24.122], [2.098, 3.32, 23.748], [7.333, 7.175, 18.789], [4.202, 5.818, 20.405], [0.827, 2.07, 16.666], [7.347, 9.863, 24.124], [3.877, 0.03, 20.485], [8.589, 5.572, 18.264], [9.099, 4.574, 22.164], [4.127, 3.168, 20.194], [2.098, 9.823, 22.167], [5.598, 4.574, 22.165], [5.598, 1.849, 22.361], [7.27, 0.51, 20.558], [5.598, 3.32, 23.748], [7.347, 5.985, 22.648], [3.432, 8.167, 17.059], [7.424, 3.196, 20.347], [0.005, 5.844, 20.518], [2.098, 1.848, 22.359], [8.975, 0.459, 18.557], [3.847, 2.173, 24.174], [3.847, 0.734, 22.65], [5.67, 4.366, 20.001], [7.348, 7.422, 24.175], [2.096, 4.574, 22.165], [2.097, 8.57, 23.749], [2.071, 1.808, 19.215], [7.452, 8.523, 20.282], [0.346, 5.984, 22.647], [5.598, 8.57, 23.75], [0.346, 0.734, 22.648], [2.097, 7.1, 22.357], [3.847, 9.864, 24.125], [0.924, 10.056, 18.068], [1.745, 1.396, 14.133], [2.002, -0.534, 19.988], [5.334, 8.049, 19.0], [7.346, 0.734, 22.65], [3.847, 5.985, 22.647], [5.675, 9.645, 20.142], [5.916, 5.647, 18.221], [5.404, 0.926, 13.276], [3.919, 3.326, 13.998], [7.056, 6.94, 14.075], [-0.006, 5.459, 14.883], [4.717, 7.796, 14.784], [6.566, 0.558, 15.81], [9.799, 7.196, 14.744], [7.42, 4.264, 17.001], [9.009, 4.596, 15.492], [0.168, 3.31, 19.847], [6.733, 9.126, 12.77], [5.973, 0.177, 18.373], [10.372, 9.052, 16.802], [8.771, 2.98, 18.043], [0.794, 7.429, 17.078], [5.727, 9.649, 16.722], [5.387, 2.106, 14.872], [3.121, 7.156, 15.529], [1.034, 9.582, 15.281], [9.359, 8.086, 18.62], [6.596, 3.519, 15.382], [2.195, 2.641, 15.485], [8.287, 8.269, 13.853]]}, "run_times": ["melt and quench of 2 cells with the learned potential PET-MAD, 64 runs (168 atoms): 2,189 to 7,628 s each on 4 vCPUs (AMD EPYC, Intel Xeon).", "r²SCAN relaxation, 128 runs (168 atoms): 124 to 956 s each on 16 vCPUs (AMD EPYC, Intel Xeon).", "HSE06 single point, 3 runs (168 atoms): 392 to 545 s each on 16 vCPUs (AMD EPYC)."]}